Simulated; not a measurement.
{"material": "ZrO2 with Sc on 18.8% of the cation sites and compensating vacancies on 4.69% of the O sites, stress-free", "series": ["Fluorite oxides with 6 Sc on cation sites and 3 anion vacancies, in a cell of 32 formula units, stress-free: the host changes", "ZrO2 with 6 X on cation sites and 3 anion vacancies, in a cell of 32 formula units, stress-free: the element X changes", "ZrO2 with 2n Sc on cation sites and n anion vacancies, in a cell of 32 formula units, stress-free: the number n changes"], "method": "Plane-wave PAW DFT in our DFT code, with static nuclei, in a neutral periodic cell of 32 formula units, Zr26Sc6O61. Structures were searched with the learned potential PET-MAD, which also proposed the steps, and relaxed on r²SCAN+rVV10's forces at the k-point (¼, ¼, ¼). Values in r²SCAN, PBEsol and LDA are each relaxed again in that functional, on its own lattice, and HSE06's are single points on the r²SCAN+rVV10 structures. Energies, gaps and charges are taken on four k-points that include Γ, after a search for lower electronic states, which also tries spin in the main method, and in the others if the gap is narrow. A gap is between the last filled and the first empty level there, a defect's included. The smooth cutoff is centred at 570 eV, or 510 eV in HSE06. The cell's edges are free and its angles held, but for the monoclinic phase's own. The polar phase's long axis is a, its polar and spacer layers alternate along b, and its polar axis is c. Space groups are those of the pure oxides. Each phase was tested for a plateau by relaxing its atoms further, towards 0.001 eV/Å, and then its cell if they moved, and any fall of over 0.5 meV per formula unit was kept. The cations are in one fixed quasi-random arrangement. Coordinations are Hoppe's effective ones, with their weighted bond lengths. PET-MAD tried each compensating vacancy or guest anion on each site in turn, separately in each stress-free phase. With several such vacancies that reaches only a few of their arrangements, so a phase's lowest one may lie several to tens of meV per formula unit under the one that is given. The search for the tetragonal phase leans against forms in which Hf and Zr lose their eighth bond, and of two searches for a sevenfold phase, one that keeps it whole is preferred to one that half collapses. Two cells' levels are lined up by the mean electrostatic potential at their O atoms. There is no vibrational, surface or interface energy.", "known_errors": ["The checks against measurements give mean differences, for r²SCAN+rVV10 unless another method is named. Our marks were set beforehand. A value's is in brackets, and changes between compositions or stresses have to be within 50% of their size, with 80% going the right way.", "The polar phase's lattice constants, against measured ones of HfO2 with Ce, Y or Zr and of ZrO2: 0.6% off on 16 values (mark 1%). This met our marks.", "The HSE06 gap, against a film of Hf0.5Zr0.5O2: 6% too high on 1 value (mark 10%). This met our marks.", "The tetragonal phase's energy over the monoclinic's at 0 K, against the heats of that change in hot HfO2 and ZrO2: 28% too high on 2 values (mark 30%); the change is 98% off. This missed our marks.", "Whether the dopants with which one lab found a high remanent polarisation (Y, La, Sr, Ba, Nd, Sm and Er) favour polar over monoclinic HfO2, at 6.25%, more than those with a low one (Al, Ga, In, Mg, Co and Ni): 42 of 42 pairs go the right way. This met our marks. The order within either group wasn't tested.", "Which way HfO2's phases move with more Y, Sr, Ba, Mg or Ce, against experiment: 5 of 6 go the right way. This met our marks. The wrong one is Mg's.", "Other dopants weren't checked, nor the effects of vacancies or strain.", "VASP's r²SCAN+rVV10 differs by 6% on 23 energies (of 36 meV per formula unit on average).", "In undoped crystals, on 33 energies (of 47 meV per formula unit on average), the differences from the RPA are 6% for r²SCAN+rVV10, 33% for r²SCAN, 13% for PBEsol, 35% for LDA and 50% for HSE06.", "A doped cell's stress-free phases are searched twice, the second time harder. So a lower form may remain.", "Another quasi-random arrangement of the dopants changed 84 energies between phases by 24% on average, and 28 meV per formula unit at most."], "doubts": ["Some of these results are doubtful; see the notes after them."], "energy_over_the_polar_phase_meV_per_formula_unit": {"monoclinic (P2₁/c)": {"r²SCAN+rVV10": -51.3, "r²SCAN": -67.7, "PBEsol": -65.7, "HSE06": -82.5, "methods_agree_on_the_sign": "yes among these, but the polar phase isn't kept in LDA"}, "antipolar orthorhombic (Pbca)": {"r²SCAN+rVV10": -28.0, "r²SCAN": -24.7, "PBEsol": -22.8, "HSE06": -24.2, "methods_agree_on_the_sign": "yes among these, but the polar phase isn't kept in LDA"}, "tetragonal (P4₂/nmc)": {"r²SCAN+rVV10": -58.3, "r²SCAN": -49.4, "PBEsol": -54.6, "HSE06": -49.7, "methods_agree_on_the_sign": "yes among these, but the polar phase isn't kept in LDA"}}, "lowest_of_these": {"r²SCAN+rVV10": "tetragonal", "r²SCAN": "monoclinic", "PBEsol": "monoclinic", "HSE06": "monoclinic"}, "r²SCAN+rVV10_over_the_polar_phase_in_two_other_quasi_random_arrangements_searched_once_meV_per_formula_unit": ["no polar phase was found", {"monoclinic": -34.4, "antipolar": -21.3, "tetragonal": -41.5}], "changes": {"from": "ZrO2, stress-free", "the monoclinic (P2₁/c) phase's energy over the polar phase's, in meV per formula unit": {"r²SCAN+rVV10": -17.1, "r²SCAN": -17.3, "PBEsol": -13.0, "HSE06": -19.8, "methods_agree_on_the_sign": "yes among these, but the polar phase isn't kept in LDA"}, "the antipolar orthorhombic (Pbca) phase's energy over the polar phase's, in meV per formula unit": {"r²SCAN+rVV10": -14.2, "r²SCAN": -14.7, "PBEsol": -11.6, "HSE06": -16.8, "methods_agree_on_the_sign": "yes among these, but the polar phase isn't kept in LDA"}, "the tetragonal (P4₂/nmc) phase's energy over the polar phase's, in meV per formula unit": {"r²SCAN+rVV10": -85.1, "r²SCAN": -79.8, "PBEsol": -80.6, "HSE06": -81.4, "methods_agree_on_the_sign": "yes among these, but the polar phase isn't kept in LDA"}, "the polar phase's gap, in eV": {"r²SCAN+rVV10": -0.54, "r²SCAN": -0.53, "PBEsol": -0.43, "HSE06": -0.54, "methods_agree_on_the_sign": "yes among these, but the polar phase isn't kept in LDA"}, "the polar phase's last filled and first empty levels, in eV": {"HSE06": [0.07, -0.47]}}, "phases": {"polar orthorhombic (Pca2₁)": {"search": "PET-MAD relaxed 403 starts, of which 182 kept this phase, and r²SCAN+rVV10 refined 18.", "r²SCAN+rVV10": {"a_b_c_A": [5.204, 5.059, 5.108], "volume_per_cation_site_A3": 33.62, "by_element": {"Sc": {"coordination": 6.0, "bond_A": 2.12, "bader_charge_e": 2.11}, "Zr": {"coordination": 6.6, "bond_A": 2.142, "bader_charge_e": 2.68}, "O": {"coordination": 3.4, "bond_A": 2.139, "bader_charge_e": -1.35}}, "mean_anion_shifts_from_fluorite_A": {"tetragonal_along_a": 0.29, "polar_along_c": 0.216, "antipolar_along_c": 0.209}, "rms_shift_from_the_pure_phase_A": 0.2}, "r²SCAN": {"a_b_c_A": [5.225, 5.067, 5.121]}, "PBEsol": {"a_b_c_A": [5.192, 5.047, 5.095]}, "gap_eV": {"r²SCAN+rVV10": 3.86, "r²SCAN": 3.87, "PBEsol": 3.44, "HSE06": 4.98}, "lowest_sites_found": [{"what": "anion vacancy", "bonded_sites": ["Sc", "Sc", "Zr"], "nearest_dopant_A": 2.0, "nearest_vacancy_A": 2.8}, {"what": "anion vacancy", "bonded_sites": ["Sc", "Sc", "Zr"], "nearest_dopant_A": 2.1, "nearest_vacancy_A": 2.8}, {"what": "anion vacancy", "bonded_sites": ["Sc", "Zr", "Zr"], "nearest_dopant_A": 2.0, "nearest_vacancy_A": 5.8}]}, "monoclinic (P2₁/c)": {"search": "PET-MAD relaxed 211 starts, of which 211 kept this phase, and r²SCAN+rVV10 refined 18.", "r²SCAN+rVV10": {"a_b_c_A": [5.289, 5.153, 5.187], "angles_deg": [90.0, 90.0, 99.4], "volume_per_cation_site_A3": 34.87, "by_element": {"Sc": {"coordination": 6.0, "bond_A": 2.121, "bader_charge_e": 2.11}, "Zr": {"coordination": 6.5, "bond_A": 2.132, "bader_charge_e": 2.67}, "O": {"coordination": 3.4, "bond_A": 2.131, "bader_charge_e": -1.35}}}, "r²SCAN": {"a_b_c_A": [5.308, 5.17, 5.194], "angles_deg": [90.0, 90.0, 99.5]}, "PBEsol": {"a_b_c_A": [5.281, 5.147, 5.177], "angles_deg": [90.0, 90.0, 99.7]}, "LDA": {"a_b_c_A": [5.233, 5.106, 5.14], "angles_deg": [90.0, 90.0, 99.7]}, "gap_eV": {"r²SCAN+rVV10": 4.12, "r²SCAN": 4.17, "PBEsol": 3.69, "LDA": 3.64, "HSE06": 5.26}, "last_filled_and_first_empty_levels'_shifts_from_the_polar_phase_eV": {"HSE06": [-0.07, 0.21]}, "lowest_sites_found": [{"what": "anion vacancy", "bonded_sites": ["Sc", "Zr", "Zr"], "nearest_dopant_A": 2.1, "nearest_vacancy_A": 4.0}, {"what": "anion vacancy", "bonded_sites": ["Sc", "Sc", "Zr"], "nearest_dopant_A": 2.1, "nearest_vacancy_A": 4.0}, {"what": "anion vacancy", "bonded_sites": ["Sc", "Zr", "Zr"], "nearest_dopant_A": 2.1, "nearest_vacancy_A": 5.6}]}, "antipolar orthorhombic (Pbca)": {"search": "PET-MAD relaxed 227 starts, of which 219 kept this phase, and r²SCAN+rVV10 refined 18.", "r²SCAN+rVV10": {"a_b_c_A": [5.175, 5.062, 5.096], "volume_per_cation_site_A3": 33.37, "by_element": {"Sc": {"coordination": 6.2, "bond_A": 2.145, "bader_charge_e": 2.12}, "Zr": {"coordination": 6.6, "bond_A": 2.141, "bader_charge_e": 2.68}, "O": {"coordination": 3.5, "bond_A": 2.143, "bader_charge_e": -1.35}}}, "r²SCAN": {"a_b_c_A": [5.187, 5.073, 5.108]}, "PBEsol": {"a_b_c_A": [5.162, 5.051, 5.084]}, "LDA": {"a_b_c_A": [5.119, 5.014, 5.044]}, "gap_eV": {"r²SCAN+rVV10": 4.18, "r²SCAN": 4.19, "PBEsol": 3.68, "LDA": 3.67, "HSE06": 5.3}, "last_filled_and_first_empty_levels'_shifts_from_the_polar_phase_eV": {"HSE06": [-0.08, 0.25]}, "lowest_sites_found": [{"what": "anion vacancy", "bonded_sites": ["Sc", "Sc", "Zr"], "nearest_dopant_A": 2.0, "nearest_vacancy_A": 3.0}, {"what": "anion vacancy", "bonded_sites": ["Sc", "Sc", "Zr"], "nearest_dopant_A": 2.0, "nearest_vacancy_A": 3.0}, {"what": "anion vacancy", "bonded_sites": ["Zr", "Zr", "Zr"], "nearest_dopant_A": 3.5, "nearest_vacancy_A": 4.7}]}, "tetragonal (P4₂/nmc)": {"search": "PET-MAD relaxed 211 starts, of which 209 kept this phase, and r²SCAN+rVV10 refined 18.", "r²SCAN+rVV10": {"a_b_c_A": [5.077, 5.075, 5.102], "volume_per_cation_site_A3": 32.86, "by_element": {"Sc": {"coordination": 6.7, "bond_A": 2.161, "bader_charge_e": 2.12}, "Zr": {"coordination": 7.0, "bond_A": 2.161, "bader_charge_e": 2.69}, "O": {"coordination": 3.7, "bond_A": 2.163, "bader_charge_e": -1.35}}, "rms_shift_from_the_pure_phase_A": 0.24, "share_of_Hf_and_Zr_with_eight_bonds_of_those_that_vacancies_allow": 0.8}, "r²SCAN": {"a_b_c_A": [5.089, 5.086, 5.12]}, "PBEsol": {"a_b_c_A": [5.066, 5.063, 5.085]}, "LDA": {"a_b_c_A": [5.024, 5.023, 5.038]}, "gap_eV": {"r²SCAN+rVV10": 4.36, "r²SCAN": 4.39, "PBEsol": 3.85, "LDA": 3.82, "HSE06": 5.5}, "last_filled_and_first_empty_levels'_shifts_from_the_polar_phase_eV": {"HSE06": [-0.08, 0.44]}, "lowest_sites_found": [{"what": "anion vacancy", "bonded_sites": ["Sc", "Zr", "Zr", "Zr"], "nearest_dopant_A": 2.1, "nearest_vacancy_A": 5.7}, {"what": "anion vacancy", "bonded_sites": ["Sc", "Sc", "Sc", "Zr"], "nearest_dopant_A": 2.1, "nearest_vacancy_A": 5.2}, {"what": "anion vacancy", "bonded_sites": ["Zr", "Zr", "Zr", "Zr"], "nearest_dopant_A": 4.0, "nearest_vacancy_A": 5.2}]}, "non-polar orthorhombic (Pbcn)": {"search": "PET-MAD relaxed 507 starts, of which 0 kept this phase, and r²SCAN+rVV10 refined 2.", "not_found": "In r²SCAN+rVV10 it relaxed to a structure nearer to the tetragonal phase. It ended 0.23 Å rms from the pure tetragonal phase, with 1 atom over 0.7 Å from its sites, and 17% of the way to the polar phase. That end lies at -28.1 meV per formula unit from the polar phase."}}, "r²SCAN+rVV10_structure_of_the_polar_phase": {"cell_A": [[10.407, 0.0, 0.0], [0.0, 10.117, 0.0], [0.0, 0.0, 10.216]], "fractional_positions": {"Sc": "0.0184 0.0146 0.0008; 0.2398 0.5091 0.2486; 0.4765 0.2289 0.2514; 0.4940 0.5100 0.5035; 0.4733 0.7292 0.7582; 0.7572 0.5245 0.2440", "Zr": "0.0176 0.0076 0.4976; 0.9772 0.2462 0.2521; 0.9959 0.2463 0.7585; 0.0202 0.5105 0.0020; 0.0167 0.5122 0.4935; 0.9907 0.7459 0.2492; 0.9794 0.7418 0.7478; 0.2291 0.0112 0.2422; 0.2369 0.0067 0.7486; 0.2723 0.2427 0.9948; 0.2691 0.2482 0.4940; 0.2322 0.5088 0.7442; 0.2610 0.7498 0.0038; 0.2674 0.7434 0.4960; 0.5114 0.0072 0.9995; 0.5087 0.0108 0.4864; 0.4947 0.2376 0.7406; 0.4960 0.5092 0.9926; 0.4896 0.7343 0.2513; 0.7358 0.0103 0.2500; 0.7620 0.9994 0.7759; 0.7632 0.2459 0.0022; 0.7648 0.2278 0.5266; 0.7300 0.5092 0.7490; 0.7596 0.7371 0.9995; 0.7591 0.7336 0.4956", "O": "0.1338 0.1552 0.1251; 0.1106 0.1477 0.3736; 0.1423 0.1434 0.6244; 0.1254 0.1468 0.8747; 0.0663 0.4088 0.1794; 0.1709 0.4044 0.4213; 0.0696 0.4084 0.6710; 0.1808 0.4079 0.9210; 0.1364 0.6439 0.1254; 0.1188 0.6474 0.3745; 0.1296 0.6463 0.6226; 0.1106 0.6466 0.8728; 0.0677 0.9106 0.1720; 0.1830 0.9119 0.4237; 0.0717 0.9046 0.6733; 0.1765 0.9089 0.9205; 0.3759 0.1045 0.1199; 0.3659 0.1052 0.3692; 0.3928 0.1154 0.6170; 0.3729 0.1083 0.8684; 0.3682 0.3654 0.1405; 0.4282 0.3490 0.4043; 0.3307 0.3523 0.6597; 0.4288 0.3490 0.8938; 0.3875 0.6171 0.1229; 0.3631 0.6116 0.3731; 0.3736 0.6088 0.6275; 0.3588 0.6086 0.8763; 0.3192 0.8449 0.1788; 0.4357 0.8390 0.4218; 0.3485 0.8614 0.6628; 0.4245 0.8456 0.9238; 0.6286 0.1447 0.1277; 0.6173 0.1521 0.3855; 0.6385 0.0849 0.6344; 0.6232 0.1407 0.8762; 0.5999 0.3691 0.6205; 0.6687 0.4042 0.9252; 0.6313 0.6194 0.1230; 0.6215 0.6106 0.3754; 0.6242 0.6413 0.6276; 0.6090 0.6367 0.8751; 0.5699 0.9033 0.1716; 0.6734 0.8982 0.4209; 0.6652 0.8954 0.9141; 0.8813 0.1110 0.1327; 0.8627 0.1046 0.3856; 0.8935 0.1094 0.6331; 0.8752 0.1151 0.8842; 0.7948 0.3451 0.1818; 0.8953 0.3531 0.4316; 0.8202 0.3338 0.6971; 0.9316 0.3458 0.9365; 0.8889 0.6153 0.1209; 0.8732 0.6113 0.3736; 0.8776 0.6007 0.6246; 0.8600 0.6069 0.8741; 0.8144 0.8421 0.1731; 0.9295 0.8434 0.4264; 0.8057 0.8390 0.6677; 0.9117 0.8567 0.9075"}}, "notes_on_the_results": {"doubts": ["Of two searches for the stress-free polar phase, before any neutral vacancy was added, the less distorted cell was kept, which lay 23% of the way to another phase or variant. The other, at 27%, was 17 meV per formula unit lower in r²SCAN+rVV10.", "In LDA, the polar phase relaxed to a structure nearer to the tetragonal phase. It ended 0.28 Å rms from the pure tetragonal phase, with 1 atom over 0.7 Å from its sites, and 23% of the way to the antipolar phase."]}, "run_times": ["one phase's search with PET-MAD, and its r²SCAN+rVV10 relaxations in our DFT code, 11 runs (93 atoms): 1,288 to 2,579 s each on 4 vCPUs (AMD EPYC).", "one phase's search with PET-MAD, and its r²SCAN+rVV10 relaxations in our DFT code, 9 runs (93 atoms): 1,670 to 6,907 s each on 8 vCPUs (AMD EPYC, Intel Xeon).", "tighter r²SCAN+rVV10 relaxations of the phases in our DFT code, 11 runs (93 atoms): 44 to 132 s each on 8 vCPUs (AMD EPYC, Intel Xeon).", "r²SCAN+rVV10 single points in our DFT code, with a search for lower electronic states and Bader charges (93 atoms): 421 s on 16 vCPUs (AMD EPYC).", "the phases, bands and saddle relaxed again in r²SCAN, in our DFT code, with steps from PET-MAD (93 atoms): 935 s on 8 vCPUs (AMD EPYC).", "tighter r²SCAN relaxations of the phases in our DFT code (93 atoms): 146 s on 8 vCPUs (AMD EPYC).", "r²SCAN single points in our DFT code, with a search for lower electronic states (93 atoms): 251 s on 16 vCPUs (AMD EPYC).", "the phases, bands and saddle relaxed again in PBEsol, in our DFT code, with steps from PET-MAD (93 atoms): 624 s on 8 vCPUs (AMD EPYC).", "tighter PBEsol relaxations of the phases in our DFT code (93 atoms): 137 s on 8 vCPUs (AMD EPYC).", "PBEsol single points in our DFT code, with a search for lower electronic states (93 atoms): 61 s on 16 vCPUs (AMD EPYC).", "the phases, bands and saddle relaxed again in LDA, in our DFT code, with steps from PET-MAD (93 atoms): 207 s on 8 vCPUs (AMD EPYC).", "tighter LDA relaxations of the phases in our DFT code (93 atoms): 216 s on 8 vCPUs (AMD EPYC).", "LDA single points in our DFT code, with a search for lower electronic states (93 atoms): 27 s on 16 vCPUs (AMD EPYC).", "HSE06 single points in our DFT code, with a search for lower electronic states (93 atoms): 44 s on one H200.", "r²SCAN+rVV10 single points in our DFT code, with a search for lower electronic states (93 atoms): 78 s on 16 vCPUs (AMD EPYC)."]}